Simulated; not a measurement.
{"formula": "La3Ir2Ge4", "space_group": "C2/m", "property": "Mössbauer parameters", "of": {"nucleus": "193Ir"}, "method": {"name": "r²SCAN", "program": "dft", "known_error": "These runs use's own PAW data, which differ from the ground state's."}, "notes": ["Spin–orbit coupling is left out, which can move the gradients at and beside Ir. In our tests it moved some heavy elements' by next to nothing, and Bi's in Bi₂Se₃ by over half."], "structure": {"cell": {"a": 11.613, "b": 4.246, "c": 8.547, "beta": 100.85}, "sites": [["La", "2a", 0, 0, 0], ["La", "4i", 0.3327, 0, 0.3457], ["Ir", "4i", 0.3966, 0, 0.7272], ["Ge", "4i", 0.0508, 0, 0.3799], ["Ge", "4i", 0.2663, 0, 0.9196]], "relaxed_in": "r²SCAN", "starting_structure": "a calculated one from the Alexandria database"}, "values": {"sites": {"Ir": {"isomer_shift_mm_per_s": 0.7, "quadrupole_splitting_mm_per_s": 5.26, "Vzz_1e21_V_per_m2": 33.8, "asymmetry": 0.23, "Vzz_axis": "at 85° to its shortest bond (to Ge)"}}}, "ground_state": {"method": "r²SCAN", "program": "dft", "energy_above_hull_meV_per_atom": 16, "magnetic_order": "none"}, "notes_on_the_results": {"notes": ["The parameters are for atoms at rest. Velocities are for the γ ray of 73 keV. The splitting has the sign of eQVzz, for the ground level's tabulated quadrupole moment Q of +751 mb (Stone, IAEA, INDC(NDS)-0833, 2021).", "By Löwdin's projections in the DFT code, Ir's d orbitals hold 8.12 electrons, and dxy + dx²−y² − (dxz + dyz)/2 − dz² is −0.16, with z along the axis of Vzz. These counts move charge from anions to cations, so they compare only between sites with like neighbours, and to about 0.03 electron. A positive imbalance makes Vzz more positive, but uneven p orbitals, which aren't counted, often outweigh it.", "The isomer shift is against Ir metal, from the density at the nucleus by a straight line that is fitted to the measured shifts of 7 sites. So few sites make the known error itself unsure, and five of them are complex ions, which we calculated in salts of our own choice."]}, "run_times": {"this_property": ["r²SCAN single point with electric field gradients (9 atoms, 1,920 k-points): 51 s on 16 vCPUs (Intel Xeon).", "r²SCAN single point with electric field gradients on a coarser k-mesh as a check (9 atoms, 960 k-points): 2.8 min on 4 vCPUs (Intel Xeon).", "r²SCAN single point (9 atoms, 480 k-points): 20 s on 16 vCPUs (AMD EPYC).", "Together these used 30 vCPU-minutes."]}}